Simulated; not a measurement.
{"formula": "Tl4TiS4", "space_group": "P2_1/c", "property": "Bader charges", "method": {"name": "r²SCAN+rVV10, with Bader's analysis of the density", "program": "our DFT code", "known_error": "In our tests on over 100 crystals, our DFT code's and VASP's mean charges of an element differed by 0.01 e in the median, and by about 0.3 e at most, in perchlorates, where our DFT code's match a calculation with all the electrons."}, "notes": ["A Bader charge is not an oxidation state: in a salt it's usually smaller, and in an alloy it also counts how the atoms share the space.", "Our own script averages the atoms' charges, and gives any maximum of the density on a bond between two like atoms of a non-metal or metalloid to those atoms.", "The values leave out spin–orbit coupling.", "The remaining notes are on the crystal's structure and ground state.", "The gap in r²SCAN+rVV10 is typically 20 to 30% too narrow, by our tests.", "With spin–orbit coupling a gap in r²SCAN+rVV10 is usually too narrow, so it needn't be nearer the real one than the gap without."], "caution": "The crystal's structure or ground state is in some doubt; see the notes after the results.", "values": {"mean_charges_e": {"Tl": 0.58, "Ti": 1.77, "S": -1.02}, "mean_basin_volumes_Å3": {"Tl": 29.7, "Ti": 10.3, "S": 30.3}}, "structure": {"cell": {"a": 8.313, "b": 8.178, "c": 15.227, "beta": 104.56}, "sites": [["Tl", "4e", 0.0285, -0.0011, 0.1259], ["Tl", "4e", 0.1906, 0.6035, 0.1299], ["Tl", "4e", 0.3879, 0.2097, 0.8571], ["Tl", "4e", 0.4029, 0.1758, 0.1094], ["Ti", "4e", 0.2088, 0.6117, 0.8788], ["S", "4e", 0.0437, 0.1763, 0.7134], ["S", "4e", 0.1782, 0.1122, 0.4618], ["S", "4e", 0.2996, 0.6682, 0.466], ["S", "4e", 0.3903, 0.5541, 0.795]], "relaxed_in": "r²SCAN+rVV10", "starting_structure": "a calculated one from the Materials Project"}, "ground_state": {"method": "r²SCAN+rVV10", "program": "our DFT code", "energy_above_hull_meV_per_atom": 0, "magnetic_order": "none"}, "notes_on_the_results": {"notes": ["The remaining notes are on the crystal's structure and ground state.", "The ground state's band edges weren't searched for again with spin–orbit coupling, so its gap with that may be too wide."]}, "run_times": {"this_property": ["Our DFT code, r²SCAN+rVV10 single point with Bader charges (36 atoms, 48 k-points): 60 s on 16 vCPUs (AMD EPYC)."]}}